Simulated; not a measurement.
{"formula": "Ag4TeO5", "space_group": "C2/c", "property": "effective masses", "method": {"name": "r²SCAN without spin–orbit coupling or phonons, as the bare bands' conductivity masses, averaged over each edge's carriers at 300 K", "program": "The DFT code and BoltzTraP2 26.3.1"}, "notes": ["A carrier's mass is the harmonic mean over directions.", "The distance to the next band is the least at one k-point, among the states within 0.1 eV of the edge.", "Coordinates of k are in the reciprocal axes of the conventional cell.", "The remaining notes are on the crystal's structure and ground state.", "r²SCAN puts Cu's and Ag's filled d levels too high, so such a compound's gap is typically 0.8 to 1.5 eV too narrow, and can close."], "caution": "Some of these results are doubtful; see the notes after them.", "structure": {"cell": {"a": 16.045, "b": 6.242, "c": 11.338, "beta": 105.26}, "sites": [["Ag", "4c", 0.25, 0.25, 0], ["Ag", "4e", 0, 0.0795, 0.25], ["Ag", "8f", 0.0625, 0.2319, 0.0284], ["Ag", "8f", 0.0914, 0.3669, 0.754], ["Ag", "8f", 0.2017, 0.1, 0.2306], ["Te", "8f", 0.1499, 0.2761, 0.4947], ["O", "8f", 0.0581, 0.4355, 0.3926], ["O", "8f", 0.0884, 0.1491, 0.6004], ["O", "8f", 0.124, 0.0316, 0.3888], ["O", "8f", 0.1813, 0.4819, 0.1028], ["O", "8f", 0.2392, 0.37, 0.4065]], "relaxed_in": "r²SCAN", "starting_structure": "a calculated one from the Materials Project"}, "values": {"electron_mass_mₑ": 0.56, "electron_masses_by_direction_mₑ": {"at 3° from the normal to the bc plane": 0.51, "along b": 0.54, "at 3° from c": 0.66}, "electron_density_of_states_mass_mₑ": 0.58, "effective_density_of_conduction_states_at_300_K_per_cm3": 1.1e+19, "conduction_bottom_at": "Γ", "distance_to_the_next_conduction_band_eV": 1.15, "hole_mass_mₑ": 6.3, "hole_masses_by_direction_mₑ": {"at 10° from c": 4.6, "along b": 5.7, "at 10° from the normal to the bc plane": 12}, "hole_density_of_states_mass_mₑ": 11, "effective_density_of_valence_states_at_300_K_per_cm3": 8.8e+20, "valence_top_at": "near k = (0, 0.39, 0)", "distance_to_the_next_valence_band_eV": 0.0}, "ground_state": {"method": "r²SCAN", "program": "dft", "energy_above_hull_meV_per_atom": 10, "magnetic_order": "none"}, "notes_on_the_results": {"notes": ["The valence band comes within 0.02 eV of its top at Γ too.", "The gap of these bands, 0.24 eV, is well under HSE06's with spin–orbit coupling, 0.99, so their edges may be other states than the real ones, or have other shapes.", "The remaining notes are on the crystal's structure and ground state.", "The ground state's band edges weren't searched for again with spin–orbit coupling, so its gap with that may be too wide."], "on_the_method": {"known_error": "We have no test on bands as narrow as its holes', whose masses depend strongly on the functional, and whose real carriers often hop as small polarons."}}, "run_times": {"this_property": ["r²SCAN single point with band energies, 6 runs (40 atoms, 50 k-points): from 19 s (bands at 1 k-point) to 2.3 min (bands at 320 k-points) on 16 vCPUs (AMD EPYC), summing to 7.8 min.", "BoltzTraP2, band interpolation and Boltzmann transport (40 atoms, 9 bands, 527 irreducible k-points): 7 s on 4 vCPUs (AMD EPYC).", "Together these used 2.1 vCPU-hours."]}}